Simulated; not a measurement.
{"formula": "BaSr2O3", "space_group": "Immm", "property": "electronic permittivity and Born charges", "method": {"name": "HSE06 perturbation theory, with the ions held, on the structure from r²SCAN", "program": "dft", "known_error": "In our tests of HSE06 on 19 crystals without moments, the electronic permittivity was typically 2% from the measured one, and at worst 35% too low."}, "notes": ["The indices and the reflectance, at normal incidence, hold well below the gap and above the vibrations, and the polarisability is by Clausius and Mossotti's relation. A single permittivity is a mean over directions, and the single index and the reflectance follow from the mean electronic permittivity. The principal indices are listed lowest first, and the birefringence is their spread.", "Tensors have x along a and y in the plane of a and b, and a Born tensor is that of the atom at its site's listed position, with a row for each direction of the field. An element's sites are numbered in the structure's order.", "The structure's stability wasn't tested in HSE06.", "The remaining notes are on the crystal's structure and ground state.", "The gap in r²SCAN is typically 20 to 30% too narrow, by our tests."], "structure": {"cell": {"a": 3.726, "b": 5.301, "c": 11.267}, "sites": [["Ba", "2a", 0, 0, 0], ["Sr", "4i", 0, 0, 0.3316], ["O", "2d", 0.5, 0, 0.5], ["O", "4j", 0.5, 0, 0.1783]], "relaxed_in": "r²SCAN", "starting_structure": "a calculated one from the Alexandria database"}, "values": {"electronic_permittivity": 3.49, "refractive_index": 1.87, "principal_refractive_indices": [1.866, 1.866, 1.873], "birefringence": 0.007, "reflectance_below_the_gap": 0.092, "electronic_polarisability_Å3_per_formula_unit": 12.0, "electronic_permittivity_tensor": [[3.48, 0, 0], [0, 3.51, 0], [0, 0, 3.48]], "born_charges_e": [{"site": "Ba", "mean": 2.68, "tensor": [[2.54, 0, 0], [0, 2.82, 0], [0, 0, 2.68]]}, {"site": "Sr", "mean": 2.41, "tensor": [[2.45, 0, 0], [0, 2.36, 0], [0, 0, 2.41]]}, {"site": "O1", "mean": -2.53, "tensor": [[-2.31, 0, 0], [0, -2.96, 0], [0, 0, -2.33]]}, {"site": "O2", "mean": -2.48, "tensor": [[-2.56, 0, 0], [0, -2.29, 0], [0, 0, -2.58]]}]}, "ground_state": {"method": "r²SCAN", "program": "dft", "energy_above_hull_meV_per_atom": 25, "magnetic_order": "none"}, "run_times": {"this_property": ["HSE06 single point (6 atoms, 48 k-points): 10 s on 16 vCPUs (AMD EPYC).", "HSE06 DFPT permittivity and Born charges with their ground state (6 atoms, 48 k-points, 320-point k-mesh for the field's response in a reduced basis, 840-point k-mesh for the sum of the electric susceptibility, 4×4×4 k-mesh for the exact exchange in that response): 19 min on 32 vCPUs (AMD EPYC).", "Together these used 10 vCPU-hours."]}}